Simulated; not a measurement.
{"formula": "Ba3Tm4O9", "space_group": "R32", "property": "orbital make-up of the electronic states", "method": {"name": "r²SCAN, with Löwdin's projections of the states", "program": "our DFT code", "known_error": "In our tests on 61 crystals, our DFT code and VASP agreed within 0.05 eV on a centre and 1 point on a share nine times in ten, but another choice of orbitals often changes a share by 10 to 60% of itself, and typically moves a centre by 0.1 eV, or by 0.3 for an early metal's d and 0.7 for a metal's p."}, "notes": ["Our DFT code projects the states on free atoms' orbitals, made orthogonal by Löwdin's method, and our own script averages over energy, so counts and shares are approximate.", "A shell's centre is the mean energy of the middle 80% of its filled states, over all its element's atoms, and its marks are the means around their 10% and 90% points. Its count includes its share of the bonds, so a formally empty shell has one too.", "What a shell has below the lowest energy that is counted, as in the 2s bands of N, O and F, is left out, so its count can be short.", "Energies are from the valence-band top, and states are counted down to −12 eV, or −17 for Ba 5p. A shell may have gaps between its marks, so its centre is a mean and needn't be a level. Weight in a distant band can pull a mark far out, and the centre too.", "The shares of the highest filled and the lowest empty state are means over any states that are degenerate with them. Those within 0.3 eV can differ, since a flatter band nearby can outweigh that state.", "The rest of the states lies in shells that aren't named, such as most elements' outer s, or in no orbital, as between the atoms. At the lowest empty state it is so large that the named shells are a poor description. Most metals' empty p shells aren't projected on, so their neighbours' counts and shares take in part of that weight.", "The empty d shell of Ba is projected on for the shares, and not for the counts.", "The d shells of Ba and Tm are wide enough to take in part of the neighbours' states, so their weight in the filled states can be too high.", "These states are calculated without spin–orbit coupling, which would split Ba 5p.", "The remaining notes are on the crystal's structure and ground state.", "A real form can lie above another if it is made at high pressure or temperature. DFT can also misrank two forms, as r²SCAN puts rutile above anatase, and hcp Co above bcc.", "Tm is calculated as trivalent, with its 4f electrons held in the core, so their moment and levels are left out. Its PAW file is pslibrary's, regenerated with an added f projector that was set by agreement with VASP.", "Tm's empty 4f level may really lie below the conduction band, and narrow the gap.", "The gap in r²SCAN is usually too narrow, unless a real 4f level lies inside it."], "structure": {"cell": {"a": 6.012, "c": 24.972}, "sites": [["Ba", "3a", 0, 0, 0], ["Ba", "6c", 0, 0, 0.418], ["Tm", "6c", 0, 0, 0.1571], ["Tm", "6c", 0, 0, 0.2819], ["O", "9d", 0.5519, 0, 0], ["O", "18f", 0.0129, 0.4593, 0.4438]], "relaxed_in": "r²SCAN", "starting_structure": "a measured one from the Crystallography Open Database"}, "values": {"filled_shells": {"Ba 5p": {"electrons_per_atom": 5.9, "centre_eV": -10.95, "lower_mark_eV": -11.3, "upper_mark_eV": -10.4}, "Tm 5d": {"electrons_per_atom": 1.3, "centre_eV": -1.95, "lower_mark_eV": -3.9, "upper_mark_eV": -0.9}, "O 2p": {"electrons_per_atom": 5.1, "centre_eV": -1.29, "lower_mark_eV": -2.5, "upper_mark_eV": -0.3}}, "shares_within_0.3_eV_of_the_valence_band_top_percent": {"O 2p": 94, "Tm 5d": 2, "Ba 5d": 1, "the rest": 3}, "shares_within_0.3_eV_of_the_conduction_band_bottom_percent": {"Ba 5d": 47, "Tm 5d": 19, "O 2p": 9, "the rest": 25}, "shares_of_the_highest_filled_state_percent": {"O 2p": 96, "Tm 5d": 1, "the rest": 3}, "shares_of_the_lowest_empty_state_percent": {"Ba 5d": 21, "Tm 5d": 9, "O 2p": 6, "the rest": 64}}, "ground_state": {"method": "r²SCAN", "program": "our DFT code", "energy_above_hull_meV_per_atom": 10, "magnetic_order_without_4f_moments": "none"}, "notes_on_the_results": {"notes": ["The highest energy at which Ba 5p holds most of the states is −10.68 eV, and the next band begins 7.50 eV above that.", "The remaining notes are on the crystal's structure and ground state.", "The crystal's relaxation began in space group R3 with 16 atoms in the primitive cell, and ended within 0.03 Å of the higher symmetry of space group R32.", "The crystal lies 10 meV per atom above another structure of this formula, one from our own calculations in space group R3."]}, "run_times": {"this_property": ["Our DFT code, r²SCAN single point with density of states, 2 runs (16 atoms, 5×5×5 k-mesh, 11×11×11 k-mesh for the density of states): 73 to 75 s each on 16 vCPUs (AMD EPYC).", "Of these, the runs added for the analysis of the shells (methods run: r²SCAN) used 19 vCPU-minutes.", "Of these, the runs added for the analysis of the band edges (methods run: r²SCAN) used 20 vCPU-minutes.", "A calculation may also rest on runs that weren't added for it."]}}